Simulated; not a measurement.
{"formula": "Na2Ni(CN)4·3H2O", "space_group": "P-1", "property": "effective masses", "method": {"name": "r²SCAN+rVV10 without spin–orbit coupling or phonons, as the bare bands' conductivity masses, averaged over each edge's carriers at 300 K", "program": "The DFT code and BoltzTraP2 26.3.1"}, "notes": ["A carrier's mass is the harmonic mean over directions.", "The distance to the next band is the least at one k-point, among the states within 0.1 eV of the edge.", "Values are capped at 50 mₑ. A heavier mass is only rough, and the interpolation's noise can make it far too light.", "Coordinates of k are in the reciprocal axes of the conventional cell.", "The remaining notes are on the crystal's structure and ground state.", "The gap in r²SCAN+rVV10 is typically 20 to 30% too narrow, by our tests."], "caution": "Some of these results are doubtful; see the notes after them.", "structure": {"cell": {"a": 7.03, "b": 8.769, "c": 15.044, "alpha": 89.44, "beta": 87.59, "gamma": 83.23}, "sites": [["Na", "1a", 0, 0, 0], ["Na", "1g", 0, 0.5, 0.5], ["Na", "2i", 0.2362, 0.0691, 0.1942], ["Na", "2i", 0.3171, 0.4227, 0.311], ["Na", "2i", 0.4544, 0.2571, 0.7564], ["Ni", "2i", 0.2464, 0.511, 0.9877], ["Ni", "2i", 0.2483, 0.9902, 0.5165], ["C", "2i", 0.1929, 0.465, 0.8734], ["C", "2i", 0.2137, 0.316, 0.0241], ["C", "2i", 0.2202, 0.7932, 0.5502], ["C", "2i", 0.2384, 0.0437, 0.634], ["C", "2i", 0.2744, 0.1876, 0.4824], ["C", "2i", 0.2631, 0.9343, 0.3996], ["C", "2i", 0.2781, 0.7093, 0.9565], ["C", "2i", 0.3009, 0.5531, 0.1018], ["O", "2i", 0.033, 0.8896, 0.1438], ["O", "2i", 0.0544, 0.6108, 0.3564], ["O", "2i", 0.0567, 0.2796, 0.2648], ["O", "2i", 0.4619, 0.4194, 0.6312], ["O", "2i", 0.4992, 0.2111, 0.2393], ["O", "2i", 0.4961, 0.9077, 0.1196], ["N", "2i", 0.16, 0.4358, 0.8006], ["N", "2i", 0.1923, 0.1936, 0.0499], ["N", "2i", 0.2005, 0.6686, 0.5732], ["N", "2i", 0.2369, 0.0717, 0.7095], ["N", "2i", 0.2869, 0.3132, 0.4594], ["N", "2i", 0.2993, 0.8364, 0.9394], ["N", "2i", 0.2767, 0.8968, 0.3253], ["N", "2i", 0.3331, 0.582, 0.1746], ["H", "2i", 0.0165, 0.6435, 0.7709], ["H", "2i", 0.0222, 0.7244, 0.6809], ["H", "2i", 0.0334, 0.3928, 0.6918], ["H", "2i", 0.0735, 0.1024, 0.812], ["H", "2i", 0.095, 0.7859, 0.1508], ["H", "2i", 0.1025, 0.7095, 0.3495], ["H", "2i", 0.3567, 0.497, 0.6161], ["H", "2i", 0.4168, 0.0197, 0.9012], ["H", "2i", 0.4145, 0.8671, 0.7322], ["H", "2i", 0.4356, 0.7729, 0.8175], ["H", "2i", 0.4554, 0.8652, 0.0654], ["H", "2i", 0.5074, 0.6337, 0.4244]], "relaxed_in": "r²SCAN+rVV10", "starting_structure": "a measured one from the Crystallography Open Database"}, "values": {"electron_mass_mₑ": 1.5, "electron_masses_by_direction_mₑ": {"along a": 0.54, "normal to the ac plane": 6.6, "normal to the ab plane": "over 50"}, "electron_density_of_states_mass_mₑ": 2.5, "effective_density_of_conduction_states_at_300_K_per_cm3": 1e+20, "conduction_bottom_at": "Γ", "distance_to_the_next_conduction_band_eV": 0.23, "hole_mass_mₑ": 4.0, "hole_masses_by_direction_mₑ": {"along a": 1.3, "across that direction": "over 50"}, "hole_density_of_states_mass_mₑ": 6.4, "effective_density_of_valence_states_at_300_K_per_cm3": 4.1e+20, "valence_top_at": "zone-boundary point k = (0, 0.5, 0)", "distance_to_the_next_valence_band_eV": 0.1}, "ground_state": {"method": "r²SCAN+rVV10", "program": "dft", "energy_above_hull_meV_per_atom": 172, "magnetic_order": "none"}, "notes_on_the_results": {"notes": ["Electrons, whose edge lies at Γ: 0.54 mₑ along a, 6.64 normal to the ac plane and 500 normal to the ab plane, with a harmonic mean of 1.50. Their density-of-states mass, with all bands and valleys, is 2.54 mₑ. At the edge's own wavevector, the next band lies 0.29 eV higher. Among the states within 0.1 eV of the edge, that vertical distance falls to about 0.23 eV.", "The valence band comes within 0.02 eV of its top at Γ too.", "Holes, whose edge lies at the zone-boundary point k = (0, 0.5, 0): 1.34 mₑ along a and over 39000 across that direction, with a harmonic mean of 4.03. Their band comes within 0.02 eV of that edge at Γ, where the gap counts as direct. Their density-of-states mass, with all bands and valleys, is 6.42 mₑ. At the edge's own wavevector, the next band lies 0.10 eV lower. Among the states within 0.1 eV of the edge, that vertical distance is no smaller.", "The gap of these bands, 2.27 eV, is well under HSE06's with spin–orbit coupling, 3.96, but HSE06 can overstate the gaps of such compounds, so either may be the nearer.", "The remaining notes are on the crystal's structure and ground state.", "Its volume ends 7% smaller than in the measured structure from which it began."], "on_the_method": {"known_error": "We have no test on bands as narrow as its holes', whose masses depend strongly on the functional, and whose real carriers often hop as small polarons."}}, "run_times": {"this_property": ["r²SCAN+rVV10 single point with band energies, 6 runs (80 atoms, 12 k-points): from 14 s (bands at 1 k-point) to 2.0 min (bands at 320 k-points) on 16 vCPUs (AMD EPYC), summing to 6.8 min.", "BoltzTraP2, band interpolation and Boltzmann transport (80 atoms, 4 bands, 474 irreducible k-points): 4 s on 4 vCPUs (Intel Xeon).", "Together these used 1.8 vCPU-hours."]}}